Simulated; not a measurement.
{"formula": "C22H28CoN2O10", "space_group": "P-1", "property": "relaxed structure and formation energy", "method": {"name": "r²SCAN+rVV10", "program": "dft", "known_error": "On molecular and organic crystals with hydrogen in our tests, none with a Hubbard U, it put 14 formation energies 0.1 eV per atom below their measured enthalpies, and made volumes 5% too small, on average. Its competing phases and elements may have used any of our builds. Put on one zero, their energies agreed within 0.13 meV per atom in nine of ten, but about one magnetic run in fifty ended in another state."}, "notes": ["The hull is built from a list of measured and predicted phases of these elements, in the same method. Most of those were relaxed by a learned potential and then loosely by DFT, which in a few left the potential's cell as it was.", "In our tests the cohesive energies of 22 transition metals missed by 0.4 eV per atom on average, and a compound carries its elements' errors in proportion.", "The formation energy leaves out zero-point energy, which matters with so much hydrogen.", "The cohesive energy is relative to free atoms, and not to free molecules.", "An organic compound can lie far above the hull and still keep, since its bonds change only over high barriers.", "The groups are judged by their atoms' distances, and leave out bonds to metals.", "A label such as H1 counts that element's sites, in the structure's order.", "The formation energy is relative to N₂ molecules, H₂ molecules, ferromagnetic fcc Co (lower in r²SCAN+rVV10 than its usual form), graphite and O₂ molecules.", "Our list of phases has no other structure of this formula, so none was compared.", "Without a U, the gap in r²SCAN+rVV10 of a compound with moments on an open d shell can be several times too narrow.", "r²SCAN+rVV10 can choose the wrong magnetic order, or give one to a crystal that really has none."], "caution": "Some of these results are doubtful; see the notes after them.", "values": {"formation_energy_eV_per_atom": -0.425, "energy_above_hull_meV_per_atom": 142, "cohesive_energy_eV_per_atom": 4.84, "band_gap_eV": 1.45, "gap_is_direct": false, "least_direct_gap_eV": 1.46, "density_g_per_cm3": 1.56, "volume_Å3_per_atom": 9.12, "magnetic_order": "ferromagnetic", "kind_of_order_is_decided_in_this_method": false, "net_moment_μB_per_formula_unit": 3.0, "covalent_groups_of_non_metals_per_formula_unit": {"C10H6NO2": 2, "H2O": 4, "CH4O": 2}, "dimensions_of_bonding": 0, "is_polar": false, "nearest_neighbours_Å": {"H–O": 0.98, "H–C": 1.08, "C–O": 1.26, "N–C": 1.33, "C–C": 1.37, "Co–O": 2.03}, "neighbours": {"N": "2 C at 1.33 and 1.37 Å (118° apart) and 1 Co at 2.20 Å", "H1": "1 O at 0.98 Å, facing 1 O at 1.89 Å (O–H···O 166°)", "H2, H3, H4, H7, H8, H11, H12, H13 and H14": "1 C at 1.08 to 1.10 Å", "H5, H6, H9 and H10": "1 O at 0.98 to 1.00 Å, facing 1 O at 1.62 to 1.72 Å (O–H···O 176 to 177°)", "Co": "4 O (2 at 2.03 and 2 at 2.09 Å) and 2 N at 2.20 Å [CoO₄N₂ octahedron, angles 77 to 103°]", "C1 and C7": "1 N at 1.33 to 1.37 Å and 2 C at 1.41 to 1.50 Å", "C2, C3, C4, C6, C8 and C10": "1 H at 1.08 to 1.09 Å and 2 C at 1.37 to 1.41 Å (C–C–C 119 to 121°)", "C5": "3 C (2 at 1.41 and 1 at 1.43 Å)", "C9": "2 O at 1.26 Å (124° apart) and 1 C at 1.50 Å", "C11": "3 H (2 at 1.09 and 1 at 1.10 Å) and 1 O at 1.42 Å", "O1": "2 H at 0.98 Å (105° apart)", "O2": "1 C at 1.26 Å and 1 Co at 2.03 Å (C–O–Co 118°)", "O3": "2 H at 0.98 and 1.00 Å (105° apart) and 1 Co at 2.09 Å", "O4": "1 H at 1.00 Å and 1 C at 1.42 Å", "O5": "1 C at 1.26 Å"}, "lowest_mixture_of_other_formulas": [{"formula": "H2O", "space_group": "R-3", "share_of_atoms": 0.381, "formation_energy_eV_per_atom": -1.067, "structure_is_from": "the Materials Project"}, {"formula": "C", "share_of_atoms": 0.341}, {"formula": "NH3·H2O", "space_group": "Pbca", "share_of_atoms": 0.222, "formation_energy_eV_per_atom": -0.675}, {"formula": "CH4", "space_group": "I-43m", "share_of_atoms": 0.04, "formation_energy_eV_per_atom": -0.258, "structure_is_from": "the Materials Project"}, {"formula": "Co", "share_of_atoms": 0.016}], "energy_above_that_mixture_meV_per_atom": 142}, "structure": {"cell": {"a": 6.943, "b": 8.822, "c": 10.619, "alpha": 75.82, "beta": 73.65, "gamma": 68.79}, "sites": [["N", "2i", 0.1025, 0.2202, 0.9336], ["H", "2i", 0.022, 0.9173, 0.3833], ["H", "2i", 0.1295, 0.2622, 0.4268], ["H", "2i", 0.1253, 0.7272, 0.7013], ["H", "2i", 0.1714, 0.7335, 0.2104], ["H", "2i", 0.196, -0.0178, 0.54], ["H", "2i", 0.1892, 0.9422, 0.7608], ["H", "2i", 0.2771, 0.4914, 0.3809], ["H", "2i", 0.3376, 0.5785, 0.8697], ["H", "2i", 0.3443, 0.9464, 0.3196], ["H", "2i", 0.3664, 0.9013, 0.8401], ["H", "2i", 0.3896, 0.2532, 0.5836], ["H", "2i", 0.4447, 0.3248, 0.0386], ["H", "2i", 0.4146, 0.6531, 0.5121], ["H", "2i", 0.5101, 0.3393, 0.6633], ["Co", "1a", 0, 0, 0], ["C", "2i", 0.0431, 0.3555, 0.8407], ["C", "2i", 0.0623, 0.6262, 0.718], ["C", "2i", 0.0805, 0.3673, 0.3515], ["C", "2i", 0.1061, 0.6336, 0.2309], ["C", "2i", 0.1279, 0.4883, 0.8149], ["C", "2i", 0.1646, 0.498, 0.3251], ["C", "2i", 0.2415, 0.2149, 0.9998], ["C", "2i", 0.2755, 0.4768, 0.8875], ["C", "2i", 0.293, 0.066, 0.1038], ["C", "2i", 0.3332, 0.3395, 0.9796], ["C", "2i", 0.4628, 0.727, 0.4178], ["O", "2i", 0.1287, 0.0413, 0.6164], ["O", "2i", 0.2139, 0.955, 0.1118], ["O", "2i", 0.2304, 0.8856, 0.8471], ["O", "2i", 0.2969, 0.8794, 0.4054], ["O", "2i", 0.4076, 0.059, 0.1793]], "relaxed_in": "r²SCAN+rVV10", "before_relaxation": {"source": "a measured one from the Crystallography Open Database", "space_group": "P-1", "cell": {"a": 7.17, "b": 8.965, "c": 10.827, "alpha": 76.35, "beta": 74.38, "gamma": 69.86}, "sites": [["N", "2i", 0.0976, 0.2212, 0.9371], ["H", "2i", 0.0085, 0.929, 0.3701], ["H", "2i", 0.1163, 0.289, 0.4024], ["H", "2i", 0.121, 0.6993, 0.7053], ["H", "2i", 0.1684, 0.7154, 0.2027], ["H", "2i", 0.1886, 0.0064, 0.5396], ["H", "2i", 0.1925, 0.9388, 0.7755], ["H", "2i", 0.2635, 0.495, 0.3557], ["H", "2i", 0.3342, 0.549, 0.8718], ["H", "2i", 0.345, 0.9375, 0.3352], ["H", "2i", 0.3477, 0.9025, 0.8562], ["H", "2i", 0.4192, 0.2157, 0.5634], ["H", "2i", 0.4288, 0.3236, 0.0225], ["H", "2i", 0.4324, 0.6817, 0.5058], ["H", "2i", 0.479, 0.3101, 0.6439], ["Co", "1a", 0, 0, 0], ["C", "2i", 0.0401, 0.3542, 0.8462], ["C", "2i", 0.0646, 0.6153, 0.7241], ["C", "2i", 0.077, 0.3774, 0.3396], ["C", "2i", 0.1084, 0.6337, 0.2205], ["C", "2i", 0.1286, 0.4811, 0.8194], ["C", "2i", 0.1652, 0.502, 0.3117], ["C", "2i", 0.2362, 0.2139, 0.9997], ["C", "2i", 0.2746, 0.4673, 0.8875], ["C", "2i", 0.2883, 0.0664, 0.1006], ["C", "2i", 0.3304, 0.3343, 0.9772], ["C", "2i", 0.4736, 0.7493, 0.4273], ["O", "2i", 0.1247, 0.0316, 0.6181], ["O", "2i", 0.2014, 0.9614, 0.1129], ["O", "2i", 0.2316, 0.8918, 0.8507], ["O", "2i", 0.3108, 0.8813, 0.4036], ["O", "2i", 0.409, 0.0582, 0.1682]]}}, "measured": ["Measured at 296 K: a = 7.170 Å, b = 8.965 Å, c = 10.827 Å, α = 76.35°, β = 74.38° and γ = 69.86° (Okabe and Muranishi, Acta Crystallographica C, 2003; COD 2013314). The relaxed volume is 7.6% smaller. In the measured cell, the relaxed fractional coordinates put every atom but H within 0.29 Å of its measured place, and every H within 0.51 Å. A measured place of H is often rough, above all where it was found with X-rays, which hardly see H and put it too near the atom that it is bonded to."], "notes_on_the_results": {"notes": ["DFT reaches this structure both by itself and after a learned potential has taken the relaxation's first steps. No distortion of lower symmetry was looked for, except any that an order of spins or orbitals brings, so the crystal may be unstable against one.", "Another state ties with parallel spins, which are shown by convention.", "The lowest orders that were compared lie within 1 meV per magnetic atom of each other, so in this method the crystal would order only below about 10 K, if at all, unless other pairs of spins couple more strongly.", "Its volume ends 8% smaller than in the measured structure from which it began. The calculation leaves out thermal and zero-point expansion.", "The strongest bonds, judged by their lengths, form separate CoC₂₀O₆N₂H₁₆, CH₄O and H₂O groups, and the shortest contact between those is H–O at 1.62 Å. Between atoms other than H it is O–O at 2.62 Å.", "The magnetic order is undecided, since the lowest states are too close to rank with confidence.", "The band gap runs from the top of the valence bands at the zone-boundary point k = (0, 0, 0.5) in the minority spin to the bottom of the conduction bands at the zone-boundary point k = (0, 0.5, 0) in the other. The least direct gap within one spin lies at the zone-boundary point k = (0, 0.5, 0). Here k is in the reciprocal axes of the conventional cell."]}, "run_times": {"relaxation_and_ground_state": ["The learned potential PET-OMat, first guess at the structure, which DFT may not use (63 atoms): 20 s on 4 vCPUs (Intel Xeon).", "r²SCAN+rVV10 single point, 19 runs: from 9 s (63 atoms, 18 k-points, light settings) to 74 s (63 atoms, 72 k-points, spin-polarised) on 16 vCPUs (AMD EPYC), summing to 7.0 min.", "r²SCAN+rVV10 relaxation, 9 runs (spin-polarised): from 16 s (63 atoms, 18 k-points, 2 steps) to 2.2 min (63 atoms, 18 k-points, 19 steps) on 16 vCPUs (AMD EPYC), summing to 8.2 min.", "r²SCAN+rVV10 single point with band energies, 3 runs (63 atoms, 72 k-points, spin-polarised): from 61 s (bands at 15 k-points) to 99 s (bands at 95 k-points) on 16 vCPUs (AMD EPYC), summing to 3.9 min.", "Together these used 5.1 vCPU-hours."]}}